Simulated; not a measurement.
{"formula": "CrB2", "space_group": "P6/mmm", "property": "the elastic constants, and the bulk, shear and Young's moduli", "method": {"name": "small strains, starting from the crystal as relaxed in SCAN", "program": "VASP 6.6.1", "run_in": "SCAN", "as_run": ["VASP strained the relaxed crystal, in SCAN."], "in_general": "The cell is strained slightly along each independent direction, its atoms are relaxed, and the elastic constants are read from the stresses, in the ground state's own method and magnetic order. The moduli are Hill's means for a dense polycrystal at 0 K. They say how a perfect crystal gives at first, and nothing of when it yields or breaks. Our DFT code, VASP or ABINIT gives the forces and stresses, and our own scripts fit the constants to them. Outside our DFT code they also relax the atoms, and they correct VASP's stress for its cutoff."}, "notes": ["VASP strained the relaxed crystal, in SCAN."], "structure": {"cell": {"a": 2.954, "c": 3.081}, "sites": [["Cr", "1a", 0, 0, 0], ["B", "2d", "1/3", "2/3", 0.5]], "relaxed_in": "SCAN", "starting_structure": "a measured one from the Crystallography Open Database"}, "values": {"bulk_modulus_in_GPa": 233, "shear_modulus_in_GPa": 199, "Young's_modulus_in_GPa": 464}, "notes_on_the_results": {"notes": ["Elastic constants in GPa (atoms relaxed under strains of about 2%, x along a and y in the plane of a and b, averaged over magnetic domains): C₁₁ = 629, C₁₂ = 89.9, C₁₃ = 72.7, C₃₃ = 414, C₄₄ = 144.", "A polycrystal, by Hill's mean: bulk modulus 233 GPa, shear modulus 199 GPa, Young's modulus 464 GPa, Poisson's ratio 0.17."]}, "run_times": {"this_calculation": ["The learned potential PET-OMat, finite-difference Hessian to precondition DFT's relaxation, 7 runs (6 atoms): 11 s each on 4 vCPUs (AMD EPYC), summing to 77 s.", "VASP, SCAN relaxation in a fixed cell for the elastic constants, 7 runs (6 atoms, 6,578 k-points, spin-polarised): from 12 min (2 steps) to 31 min (3 steps) on 32 vCPUs, summing to 2.9 h.", "Together these used 91 vCPU-hours."]}}